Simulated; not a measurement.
{"formula": "Sc12ZrAl3", "space_group": "P4/mmm", "property": "Bader charges", "method": {"name": "r²SCAN, with Bader's analysis of the density", "program": "our DFT code", "known_error": "In our tests on over 100 crystals, our DFT code's and VASP's mean charges of an element differed by 0.01 e in the median, and by about 0.3 e at most, in perchlorates, where our DFT code's match a calculation with all the electrons."}, "notes": ["Sites are numbered by element in the order of the structure's list, and are given only where an element's atoms differ by 0.05 e or more.", "A Bader charge is not an oxidation state: in a salt it's usually smaller, and in an alloy it also counts how the atoms share the space.", "Our own script averages the atoms' charges, and gives any maximum of the density on a bond between two like atoms of a non-metal or metalloid to those atoms.", "Electrons between the atoms, as in an electride, count as an atom's unless the density has a maximum there.", "The remaining notes are on the crystal's structure and ground state.", "r²SCAN can give a metal moments that are too large, or that the real one lacks, and can choose the wrong order."], "values": {"mean_charges_e": {"Sc": 0.83, "Zr": -2.43, "Al": -2.33}, "charges_of_unlike_sites_e": {"Sc1": 0.95, "Sc2": 0.89, "Sc3": 0.44, "Sc4": 0.92, "Sc5": 0.9}, "mean_basin_volumes_Å3": {"Sc": 16.8, "Zr": 43.0, "Al": 37.0}, "electrons_outside_the_atoms_per_formula_unit": 0.57}, "structure": {"cell": {"a": 4.478, "c": 17.956}, "sites": [["Sc", "1a", 0, 0, 0], ["Sc", "1b", 0, 0, 0.5], ["Sc", "2g", 0, 0, 0.2574], ["Sc", "4i", 0, 0.5, 0.13], ["Sc", "4i", 0, 0.5, 0.3759], ["Zr", "1c", 0.5, 0.5, 0], ["Al", "1d", 0.5, 0.5, 0.5], ["Al", "2h", 0.5, 0.5, 0.255]], "relaxed_in": "r²SCAN", "starting_structure": "a calculated one from the Alexandria database"}, "ground_state": {"method": "r²SCAN", "program": "our DFT code", "energy_above_hull_meV_per_atom": 52, "magnetic_order": "ferrimagnetic"}, "notes_on_the_results": {"notes": ["The density has maxima away from the nuclei, whose 0.57 electrons per formula unit belong to no atom."]}, "run_times": {"this_property": ["Our DFT code, r²SCAN single point with Bader charges (16 atoms, 676 k-points, spin-polarised): 1.7 min on 16 vCPUs (AMD EPYC)."]}}